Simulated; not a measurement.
{"formula": "La6Sb2Se3S", "space_group": "C2/m", "property": "orbital make-up of the electronic states", "method": {"name": "r²SCAN+rVV10, with Löwdin's projections of the states", "program": "our DFT code", "known_error": "In our tests on 61 crystals, our DFT code and VASP agreed within 0.05 eV on a centre and 1 point on a share nine times in ten, but another choice of orbitals often changes a share by 10 to 60% of itself, and typically moves a centre by 0.1 eV, or by 0.3 for an early metal's d and 0.7 for a metal's p."}, "notes": ["Our DFT code projects the states on free atoms' orbitals, made orthogonal by Löwdin's method, and our own script averages over energy, so counts and shares are approximate.", "A shell's centre is the mean energy of the middle 80% of its filled states, over all its element's atoms, and its marks are the means around their 10% and 90% points. Its count includes its share of the bonds, so a formally empty shell has one too.", "Energies are from the Fermi level, and states are counted down to −12 eV, or −17 for La 5d, Sb 5s, Sb 5p, Se 4p and S 3p. A shell may have gaps between its marks, so its centre is a mean and needn't be a level. Weight in a distant band can pull a mark far out, and the centre too.", "Densities of states are of both spins, and are converged to about 5%, except beside narrow peaks and in dips. Those at the Fermi level are averaged over about 0.1 eV, so beside a steep edge they take in its tail.", "The rest of the states lies in shells that aren't named, such as most elements' outer s, or in no orbital, as between the atoms. Most metals' empty p shells aren't projected on, so their neighbours' counts and shares take in part of that weight.", "The d shell of La is wide enough to take in part of the neighbours' states, so its weight in the filled states and at the Fermi level can be too high.", "The f shell of La is empty in the free atom, so its count is mixed in from other states, and its weight in the filled states and at the Fermi level depends much on the projection.", "These states are calculated without spin–orbit coupling, which would split Sb 5p and Se 4p."], "values": {"filled_shells": {"La 5d": {"electrons_per_atom": 2.1, "centre_eV": null, "lower_mark_eV": null, "upper_mark_eV": -0.4}, "La 4f": {"electrons_per_atom": 0.2, "centre_eV": -2.19, "lower_mark_eV": -4.6, "upper_mark_eV": -0.2}, "Sb 5s": {"electrons_per_atom": 1.4, "centre_eV": -9.29, "lower_mark_eV": -9.5, "upper_mark_eV": -8.9}, "Sb 5p": {"electrons_per_atom": 3.6, "centre_eV": -2.44, "lower_mark_eV": -3.3, "upper_mark_eV": -1.9}, "Se 4p": {"electrons_per_atom": 4.5, "centre_eV": -4.32, "lower_mark_eV": -5.0, "upper_mark_eV": -3.5}, "S 3p": {"electrons_per_atom": 4.5, "centre_eV": -4.57, "lower_mark_eV": -5.2, "upper_mark_eV": -4.0}}, "states_at_the_fermi_level_per_eV_per_atom": 0.42, "mean_states_per_eV_per_atom_in_ranges_from_the_fermi_level": {"−1.5 to 0 eV": 0.22, "−0.3 to 0 eV": 0.38, "0 to 0.3 eV": 0.56, "0 to 1.5 eV": 1.34}, "shares_at_the_fermi_level_percent": {"La 5d": 71, "La 4f": 16, "Sb 5p": 4, "Se 4p": 3, "S 3p": 1, "the rest": 5}, "states_at_the_fermi_level_per_eV_per_atom_of_its_element": {"La 5d": 0.6, "La 4f": 0.13, "Sb 5s": 0.002, "Sb 5p": 0.092, "Se 4p": 0.052, "S 3p": 0.046}}, "structure": {"cell": {"a": 19.105, "b": 4.391, "c": 8.777, "beta": 103.26}, "sites": [["La", "4i", 0.1602, 0, 0.5718], ["La", "4i", 0.1633, 0, 0.0908], ["La", "4i", 0.4962, 0, 0.7359], ["Sb", "4i", 0.3345, 0, 0.1676], ["Se", "2a", 0, 0, 0], ["Se", "4i", 0.3297, 0, 0.6636], ["S", "2c", 0, 0, 0.5]], "relaxed_in": "r²SCAN+rVV10", "starting_structure": "a calculated one from the Alexandria database"}, "ground_state": {"method": "r²SCAN+rVV10", "program": "our DFT code", "energy_above_hull_meV_per_atom": 26, "magnetic_order": "none"}, "notes_on_the_results": {"notes": ["Part of La 5d lies far down, among the s bands, which pull its lower mark down to −8.5 eV, and can pull its centre too, which comes out at −3.08 eV, so neither is given as a value.", "Within 1.5 eV of the Fermi level the density of states, per eV and atom and averaged over about 0.1 eV, is highest (6.65) at the upper end of that range. Within 1.5 eV of the Fermi level it is lowest (0.030) at −1.45 eV."]}, "run_times": {"this_property": ["Our DFT code, r²SCAN+rVV10 single point with density of states (12 atoms, 256 k-points, 1,800-point k-mesh for the density of states): 2.4 min on 16 vCPUs (AMD EPYC)."]}}